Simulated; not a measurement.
{"formula": "Zn4Si2O7(OH)2", "space_group": "Cm", "property": "Bader charges", "method": {"name": "r²SCAN, with Bader's analysis of the density", "program": "our DFT code", "known_error": "In our tests on over 100 crystals, our DFT code's and VASP's mean charges of an element differed by 0.01 e in the median, and by about 0.3 e at most, in perchlorates, where our DFT code's match a calculation with all the electrons."}, "notes": ["Sites are numbered by element in the order of the structure's list, and are given only where an element's atoms differ by 0.05 e or more.", "A Bader charge is not an oxidation state: in a salt it's usually smaller, and in an alloy it also counts how the atoms share the space.", "Our own script averages the atoms' charges, and gives any maximum of the density on a bond between two like atoms of a non-metal or metalloid to those atoms.", "The remaining notes are on the crystal's structure and ground state.", "The gap in r²SCAN is typically 20 to 30% too narrow, by our tests."], "values": {"mean_charges_e": {"Zn": 1.37, "H": 0.59, "Si": 3.32, "O": -1.48}, "charges_of_unlike_sites_e": {"O1": -1.27, "O2": -1.23, "O3": -1.7, "O4": -1.51, "O5": -1.52, "O6": -1.52}, "mean_basin_volumes_Å3": {"Zn": 11.1, "H": 3.0, "Si": 2.8, "O": 16.8}}, "structure": {"cell": {"a": 9.62, "b": 10.866, "c": 5.086, "beta": 122.14}, "sites": [["Zn", "4b", 0, 0.1571, 0], ["Zn", "4b", 0.0781, 0.3427, 0.5786], ["H", "2a", 0.223, 0, 0.2038], ["H", "2a", 0.4376, 0, 0.1827], ["Si", "4b", 0.2877, 0.3567, 0.2787], ["O", "2a", 0.1045, 0, 0.0649], ["O", "2a", 0.4662, 0, 0.3955], ["O", "2a", 0.7923, 0, 0.1896], ["O", "4b", 0.1183, 0.3012, 0.986], ["O", "4b", 0.2884, 0.3415, 0.5964], ["O", "4b", 0.4475, 0.292, 0.3087]], "relaxed_in": "r²SCAN", "starting_structure": "a calculated one from the Materials Project"}, "ground_state": {"method": "r²SCAN", "program": "our DFT code", "energy_above_hull_meV_per_atom": 18, "magnetic_order": "none"}, "notes_on_the_results": {"notes": ["The basins leave out 8% of the cell, where the density is under 0.001 electrons per bohr³."]}, "run_times": {"this_property": ["Our DFT code, r²SCAN single point with Bader charges (17 atoms, 200 k-points): 15 s on 16 vCPUs (Intel Xeon)."]}}